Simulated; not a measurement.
{"formula": "SrSnO3", "space_group": "C2/m", "property": "band gap under pressure", "method": {"name": "r²SCAN, from cells of slightly less and more volume with the shape and atoms relaxed, at 0 K", "program": "dft", "known_error": "In our tests of r²SCAN on nine mostly stiff crystals without moments, the gap's dE/d ln V was on average 1.0 eV from the measured one and its dE/dP 7 meV per GPa, though a soft crystal's error per GPa can be many times that."}, "notes": ["The slopes leave out spin–orbit coupling, which can change them.", "The remaining notes are on the crystal's structure and ground state.", "The gap in r²SCAN is typically 20 to 30% too narrow, by our tests."], "values": {"gap_slope_with_pressure_meV_per_GPa": 55.7, "gap_slope_with_log_volume_eV": -6.15, "least_direct_gap_slope_with_log_volume_eV": -6.7, "hydrostatic_bulk_modulus_GPa": 110}, "structure": {"cell": {"a": 11.281, "b": 3.937, "c": 6.753, "beta": 96.75}, "sites": [["Sr", "4i", 0.1287, 0, 0.3755], ["Sn", "4i", 0.3709, 0, 0.0871], ["O", "4i", 0.1757, 0, 0.9769], ["O", "4i", 0.3407, 0, 0.3733], ["O", "4i", 0.4461, 0, 0.8195]], "relaxed_in": "r²SCAN", "starting_structure": "a calculated one from the Alexandria database"}, "ground_state": {"method": "r²SCAN", "program": "dft", "energy_above_hull_meV_per_atom": 124, "band_gap_eV": 2.95, "band_gap_with_spin_orbit_eV": 2.95, "magnetic_order": "none"}, "notes_on_the_results": {"notes": ["With 2% less and more volume (steps of 0.02 in ln V), and the shape and atoms relaxed, the pressure changes by +2.29 and −2.13 GPa, which is a bulk modulus of 110 GPa. Each 1% of volume changes a by 0.57%, b by 0.08% and c by 0.32%, and the angles too.", "The r²SCAN gap changes by +125 meV when squeezed and by −121 meV when stretched, so dE/d ln V is −6.15 eV and dE/dP is 55.7 meV per GPa.", "The least direct gap changes by +135 meV when squeezed and by −133 meV when stretched, so its dE/d ln V is −6.70 eV and its dE/dP is 60.7 meV per GPa.", "The remaining notes are on the crystal's structure and ground state.", "The crystal lies 124 meV per atom above another structure of this formula, a measured one (COD 9014162) in space group Pnma."]}, "run_times": {"this_property": ["r²SCAN relaxation in a fixed cell, 9 runs (10 atoms, 288 k-points): from 9 s (3 steps) to 24 s (5 steps) on 16 vCPUs (Intel Xeon), summing to 2.3 min.", "r²SCAN single point with band energies, 3 runs (10 atoms, bands at 64 k-points): from 16 s (72 k-points) to 17 s (60 k-points) on 4 vCPUs (Intel Xeon), summing to 50 s.", "Together these used 40 vCPU-minutes."]}}